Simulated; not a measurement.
{"formula": "K2Li2ThO4", "space_group": "C2/m", "property": "spin–orbit splittings at the band edges", "method": {"name": "r²SCAN with spin–orbit coupling", "program": "dft", "known_error": "In our tests on 11 semiconductors with no atom heavier than tellurium, r²SCAN's split-off energies were typically 5% under the measured ones (in Carrier and Wei, arXiv:cond-mat/0403409), while its gaps are usually too narrow, and its spin splittings have had only one test against measurement (Sakano et al., arXiv:1205.3005)."}, "notes": ["The bands, and so the gap, were made self-consistent with spin–orbit coupling, with no atom moved.", "The crystal has an inversion, which with time reversal keeps every level twofold, so no band's spins are split.", "Coordinates of k are in the reciprocal axes of the conventional cell.", "The remaining notes are on the crystal's structure and ground state.", "The gap in r²SCAN is typically 20 to 30% too narrow, by our tests.", "With spin–orbit coupling a gap in r²SCAN is usually too narrow, so it needn't be nearer the real one than the gap without."], "caution": "The crystal's structure or ground state is in some doubt; see the notes after the results.", "values": {"r²SCAN_gap_without_the_coupling_eV": 4.23, "r²SCAN_gap_with_the_coupling_eV": 4.0, "valence_top_at": "zone-boundary point k = (0.5, 0.5, −0.5)", "conduction_bottom_at": "Γ", "valence_spin_splitting_meV": 0, "valence_spin_splitting_coefficient_α_eV_Å": 0, "conduction_spin_splitting_meV": 0, "conduction_spin_splitting_coefficient_α_eV_Å": 0}, "structure": {"cell": {"a": 12.683, "b": 3.586, "c": 6.644, "beta": 114.43}, "sites": [["K", "4i", 0.141, 0, 0.5798], ["Li", "4i", 0.3167, 0, 0.0248], ["Th", "2a", 0, 0, 0], ["O", "4i", 0.1985, 0, 0.132], ["O", "4i", 0.4857, 0, 0.216]], "relaxed_in": "r²SCAN", "starting_structure": "a calculated one from the Alexandria database"}, "ground_state": {"method": "r²SCAN", "program": "dft", "energy_above_hull_meV_per_atom": 49, "magnetic_order": "none"}, "notes_on_the_results": {"notes": ["Without the coupling, the valence edge at the zone-boundary point k = (0.5, 0.5, −0.5) has three levels within 556 meV. With it, the second pair of levels there lies 382 meV lower than the first, and the third 906 meV lower. The closest fit to one threefold level has a split-off energy of 596 meV. That doesn't count as a value, since levels so far apart may be unrelated, and fit by chance.", "Without the coupling, the conduction edge isn't a threefold level that lies clear of the other bands, so it gets no split-off energy.", "The remaining notes are on the crystal's structure and ground state.", "Started from a learned potential's guess instead, DFT relaxes the crystal into another form, with space group C2/m and 15.94 Å³ per atom, which is 6 meV per atom lower, and which the energy above the hull doesn't count."]}, "run_times": {"this_property": ["r²SCAN+SOC single point with band energies (9 atoms, 80 k-points, with a search for the band edges over many further k-points): 16 s on 16 vCPUs (Intel Xeon)."]}}